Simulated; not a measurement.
{"material": "amorphous Nb₀.₆P₀.₄O₂.₅ on 4H-SiC", "family": "amorphous insulators on GaN and silicon carbide", "design": {"channel": "4H-SiC", "host": "Nb", "guest": "P", "share": 0.4, "nitrogen": 0}, "what": "band alignment of amorphous Nb₀.₆P₀.₄O₂.₅ on 4H-SiC(0001)", "method": "The line-up is the mean of 10 stacks in r²SCAN, and the insulator's edges are the median of 6 vibrating cells in dielectric-dependent PBE0. All were quenched with the learned potential PET-MAD. The channel's edges are HSE06's, with spin–orbit coupling. The code is our DFT code, but for the channel's lattice and spin–orbit shift and the permittivity, which are VASP's. The interfaces are abrupt, with no interlayer. A stack has a gap if r²SCAN gives it over 0.3 eV at its one k-point. The others are averaged in, and the barriers are unsound if they are the majority. The optical permittivity is from r²SCAN in VASP.", "check_against_measurements": {"summary": "Barriers for holes were compared with 18 photoemission values from three groups, mostly of simple oxides on GaN. A change of insulator within one group's values was 0.63 eV off, against 1.03 eV for predicting no change, but among the metal oxides alone it was hardly better than predicting no change. Barriers for electrons failed the same check (1.6 eV off, no better than no change), and oxynitrides, the interface's own dipole and the other properties are unchecked.", "properties": {"barrier for holes": {"bar": "missed, with an error in a change of 0.63 eV, where 0.5 was allowed and predicting no change gives 1.03", "least_change_taken_as_resolved": "0.65 eV"}}, "failed": {"barrier for electrons": "an error in a change of 1.63 eV, against a bar of 0.50 and 1.60 for predicting no change"}}, "known_limit": "Against 12 measured cases on GaN and SiC, ten of this method's conduction edges were within about 0.8 eV, as often high as low. MgO's was about 3 eV too low, and that of an oxide of Al and Ti 1.5 eV too high. So a change in the barrier for electrons between insulators was no better than predicting none.", "caveats": ["By our own rule, a cell is partly crystallised if its cations' strongest Bragg peak is over half a perfect crystal's. Glassy ones have 0.15 to 0.4 of it, and some lie between.", "The hybrid's gaps of these glasses can miss those of real films by about 2 eV either way. Silica's is 9.9 eV against a measured 8.9 (Afanas'ev and Stesmans, 2000), and MgO's barriers on GaN are 2.3 eV for holes and 0.1 for electrons, against a measured 1.2 and 2.8 (Supardan and colleagues, 2019)."], "percent_of_stacks_with_a_gap": 100.0, "channel_gap_ev": 3.137, "values": {"electron_barrier_ev": 0.625, "hole_barrier_ev": 1.999, "insulator_gap_ev": 5.761}, "standard_errors_of_sampling": {"electron_barrier_ev": 0.162, "hole_barrier_ev": 0.154, "insulator_gap_ev": 0.087}, "partly_crystallised_but_counted_with_the_rest": {"stacks": "0 of 10", "cells_of_the_glass": "0 of 6"}, "definitions": "The barrier for holes is the channel's valence edge less the insulator's, and that for electrons is the insulator's conduction edge less the channel's. By our own rule, the glass's valence edge passes over one filled level for every 20 anions, which in oxides usually puts it 0.2 to 0.7 eV under the highest, and with nitrogen can put it further. Its conduction edge passes over up to as many empty levels that are spread over fewer than ten atoms.", "run_times": ["r²SCAN and HSE06 on the channel's crystal in our DFT code (8 atoms): 8 s on 16 vCPUs (Intel Xeon).", "melt, quench and vibrations of the glass with PET-MAD, 6 runs (105 atoms): 1,366 to 2,475 s each on 4 vCPUs (AMD EPYC).", "r²SCAN relaxation of the glass in our DFT code, 6 runs (105 atoms): 176 to 1,262 s each on 16 vCPUs (AMD EPYC, Intel Xeon).", "levels of the glass in our DFT code, once with HSE06 and twice with dielectric-dependent PBE0, 6 runs (105 atoms): 277 to 709 s each on 16 vCPUs (AMD EPYC, Intel Xeon).", "melt and quench of the insulator on the channel with PET-MAD, 10 runs (278 atoms): 861 to 1,736 s each on 16 vCPUs (AMD EPYC, Intel Xeon).", "r²SCAN relaxation of the stack in our DFT code, 10 runs (374 atoms): 336 to 1,596 s each on 16 vCPUs (AMD EPYC, Intel Xeon)."]}